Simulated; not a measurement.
{"step": "Ru(cymene)(tmm)* → Ru(cymene)* + tmm*", "covered_by": "NH*, 6 in the cell, or 3.8 a nm²", "abbreviations": {"tmm": "trimethylenemethane, C4H6", "cymene": "p-cymene, C10H14"}, "face": "Ru(0001)", "about": "Part of a network of reactions for the thermal atomic layer deposition of Ru on itself. The slab was cut from the crystal at rev-vdW-DF2's lattice (a = 2.711, c = 4.276 Å), and is 6.4 Å thick, with its lowest 50% of atoms held. In rev-vdW-DF2's tests of this slab with Cl, CO and an adatom, a finer k-mesh than the energies' moved an energy of adsorption by up to 0.01 eV (0.5%), a wider cell (where the site was the same) by 0.01 eV (0.6%), and more held layers by 0.07 eV (3.3%), where the percentages are of those energies' mean size.", "method": "Plane-wave PAW DFT in our DFT code. rev-vdW-DF2 made the structures and vibrations, from starts that learned potentials proposed, and r²SCAN+rVV10, optB88-vdW and RPBE are single points on those structures. optB88-vdW is close kin to rev-vdW-DF2, so their agreement shows little. RPBE has no dispersion, so it binds large fragments too weakly, to the slab and to each other. A star marks what is adsorbed. Energies are electronic, with no zero-point energy unless they say so. PET-MAD ran with D3 dispersion. The slab is Ru100, with its lowest 50 atoms held, in a cell of 1.59 nm² by 25 Å, with a dipole correction. Its k-mesh is 2×2 shifted for structures and 3×3 shifted for energies, which are extrapolated from a Gaussian smearing of 0.2 eV. Each energy had a search for lower electronic states. rev-vdW-DF2's also tested for a magnet, and the other methods have spin only where it found one. In a bond or a structure the slab's atoms are marked (s) and the layer's (l), and z is from the slab's highest atom under the layer alone. Atoms count as bonded within 1.22 times the sum of their covalent radii plus 0.1 Å, and hollows of different stacking aren't told apart. Wavenumbers are with the slab held still, so by the reduced mass the stretch of a bond to one of its atoms is too low, by up to about half where that atom is much the lighter. The layer is held still too, so the stretch of a heavy atom's bond to one of its light atoms can be several times too low. The layer's copies are spectators, and whatever the equation names is added to them. Every structure has that same count, which stay whole on the slab but are arranged anew, and its energy is taken against the layer alone, as its own search arranged it, which needn't be the lowest way. What is added can squeeze the spectators into the rest of a small cell, which can cost more than on a wide face at this coverage. Only a metal atom that is added, bare or in a complex, may bond to spectators, and not if one of its ligands is their like. Any other bond to one counts as another species, and so as another step. Whether such a layer would form, or last at a process's temperature, isn't tested here. Each reactant and product is at its lowest found, in a cell of its own with the whole layer. But Ru(cymene)(tmm)* was sought by landing the free molecule, so a lower form may lie behind a barrier. A path may pass through such a form, and the values still count from the given one.", "the_layer_alone_in_rev-vdW-DF2": {"copies_by_their_bonds": {"N to 3 Ru": 6}}, "search": "The learned potential PET-MAD began 64 scans, and refined the lowest. DFT tried 1 of its lowest paths, and a lower one may exist. Moves between sites, of the spectators too, are taken to be faster than the step.", "known_errors": ["Against 15 barriers of small molecules on Ru, Rh, Ir and NiAl, derived from measurements (three are those of functionals that match molecular beams, one of them RPBE), the mean absolute error was 0.41 eV (46% of the mean size) in rev-vdW-DF2, 0.50 (55%) in r²SCAN+rVV10, 0.35 (39%) in optB88-vdW and 0.16 (18%) in RPBE. On average rev-vdW-DF2 put the 7 from the gas 0.56 eV (77%) too low, the 5 splittings on the surface 0.29 eV (31%) too low and the 3 recombinations 0.28 eV (22%) too high. In rev-vdW-DF2, 29 differences between them of over 0.2 eV (0.87 on average) were 58% off, and 86% had the right sign. So rev-vdW-DF2 missed our pass mark (0.2 eV and 25%, with differences under 50% off and 85% right in sign). RPBE met it. Trends between faces are barely tested. No measured case had a halogen, a precursor or a large ligand, or was on Mo or a silicide.", "In all 26 whole reactions that were checked against tabulated enthalpies (of metal halides, carbonyls and RuO₄), all four methods put the way from the gaseous precursor to the film too far uphill, by a mean 1.6 to 1.9 eV a molecule (47% to 57% of the mean size). Their spread doesn't show this error, and how it's shared among the steps is unknown.", "That check is of clean faces. Among spectators only two values were checked, water's binding among O on Ru and CO's barrier to burning among O on Rh (with 0.44 of a layer, against the measured 0.5), and the mean absolute error was 0.18 eV (20% of the mean size) in rev-vdW-DF2, 0.33 (37%) in r²SCAN+rVV10, 0.18 (21%) in optB88-vdW and 0.27 (30%) in RPBE. These are too few for a pass.", "A lower arrangement may exist. A fragment that is no step's reactant has seldom had such a start.", "Of 161 random states and tops on covered faces, a search twice as long from another seed found one lower by over 0.1 eV for 29 (18%), by 1.12 eV at most, and only a higher one for 25. It found one for 1 of the 2 that had none.", "In 14 random cases with no spin in the narrower cells, VASP's r²SCAN+rVV10 gave the saddles' heights over their two ends within 0.008 eV of this program's on average (1.0% of their mean size), and 0.04 eV at worst."], "outcome": "On the lowest proposed path DFT couldn't converge this step's saddle, so the barrier is only an estimate, which may be too high or too low. The top is no stationary point: DFT relaxed it with its reacting coordinates held where PET-MAD's path was highest, and with springs on any other bond within the adsorbate that was about to part. Its distances from the slab were held too, as a first relaxation slid away from that point or was otherwise unsound. ", "in_rev-vdW-DF2": {"apart": {"Ru(cymene)(tmm)*": "C to 1 Ru (×4)"}, "at_the_top": {"bonds_to_the_slab_Å": {"C2–Ru(s)": [2.06], "H3–Ru(s)": [1.94, 2.0]}, "own_bonds_Å": {"Ru1–C2": 2.51, "C2–H3": 1.27, "Ru1–C5": 2.06, "C2–C5": 1.45, "Ru1–C6": 2.2, "C5–C6": 1.42, "Ru1–C9": 2.19, "C5–C9": 1.43, "Ru1–C16": 2.29, "C12–C16": 1.5, "Ru1–C17": 2.22, "C16–C17": 1.42, "Ru1–C19": 2.28, "C17–C19": 1.43, "Ru1–C21": 2.37, "C19–C21": 1.42, "C21–C22": 1.51, "C22–C24": 1.54, "C22–C28": 1.53, "Ru1–C32": 2.4, "C21–C32": 1.41, "Ru1–C34": 2.41, "C16–C34": 1.42, "C32–C34": 1.41}, "bader_charge_e": 0.07, "bader_charges_e": {"Ru1": 0.58, "C2": -0.23, "C5": -0.06, "C6": -0.1, "C9": -0.16, "C12": 0.03, "C16": -0.04, "C17": -0.09, "C19": -0.06, "C21": -0.06, "C22": 0.08, "C24": 0.02, "C28": 0.02, "C32": -0.11, "C34": -0.12}, "work_function_eV": {"the_layer_alone": 4.18, "with_it": 2.93}, "wavenumbers_cm-1": "17i 31 40 59 64 75 93 104 119 137 141 168 180 194 211 227 252 265 289 303 310 344 360 367 373 384 422 431 446 498 523 588 610 635 673 713 721 772 793 800 820 860 876 878 903 907 909 932 933 942 944 965 977 992 1006 1009 1040 1073 1096 1125 1139 1179 1193 1202 1263 1296 1319 1324 1341 1348 1355 1363 1366 1377 1399 1414 1418 1430 1438 1439 1451 1459 1465 1470 1481 1522 2821 2878 2890 2895 2927 2933 2962 2975 2987 2991 2993 3002 3007 3007 3028 3044 3071 3088 3118", "to_the_nearest_spectators_Å": ["H30–H(l) 2.13", "H33–N(l) 2.47", "H14–N(l) 3.31"]}}, "notes": ["The clean face's top is no saddle.", "The two faces' tops are bound in unlike ways, so their difference includes a change of path.", "In RPBE the reactant lies above the free molecule at this structure, so barriers and rates from that state mean little there."], "run_times": ["a search for a fragment's layers with the learned potential PET-MAD (162 atoms): 2,599 s on 16 vCPUs (AMD EPYC).", "anneals by molecular dynamics, and relaxations with a learned potential, and not DFT (112 atoms): 93 s on one shared H100.", "relaxations with a learned potential, and not DFT (112 atoms): 1 s on one shared H100.", "rev-vdW-DF2 relaxation of a slab in our DFT code, 4 runs (112 atoms): 84 to 139 s each on 16 vCPUs (AMD EPYC).", "rev-vdW-DF2 single point on a slab in our DFT code, with a search for lower electronic states, 4 runs (112 to 147 atoms): 97 to 1,368 s each on 16 vCPUs (AMD EPYC, Intel Xeon).", "a search for a fragment's poses with the learned potential PET-MAD (135 atoms): 1,266 s on 16 vCPUs (AMD EPYC).", "a search for a step's saddles with the learned potential PET-MAD, 2 runs (135 to 147 atoms): 7,421 to 9,357 s each on 16 vCPUs (AMD EPYC).", "a search for a fragment's poses among spectators with the learned potential PET-MAD (147 atoms): 406 s on 16 vCPUs (AMD EPYC).", "rev-vdW-DF2 search for a saddle and its ends in our DFT code, with the learned potential PET-MAD choosing the steps (147 atoms): 12,246 s on 16 vCPUs (AMD EPYC).", "r²SCAN+rVV10 single point on a slab in our DFT code, with a search for lower electronic states, 2 runs (112 to 147 atoms): 444 to 495 s each on 16 vCPUs (AMD EPYC).", "optB88-vdW single point on a slab in our DFT code, with a search for lower electronic states, 2 runs (112 to 147 atoms): 137 to 148 s each on 16 vCPUs (AMD EPYC).", "RPBE single point on a slab in our DFT code, with a search for lower electronic states, 2 runs (112 to 147 atoms): 112 to 122 s each on 16 vCPUs (AMD EPYC).", "rev-vdW-DF2 relaxation of a held top in our DFT code, with the learned potential PET-MAD choosing the steps (147 atoms): 286 s on 16 vCPUs (AMD EPYC).", "rev-vdW-DF2 force constants of an adsorbate by finite differences in our DFT code, 6 runs (147 atoms): 1,180 to 4,567 s each on 16 vCPUs (AMD EPYC, Intel Xeon)."]}